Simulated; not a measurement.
{"formula": "Sr2Rh4BiSb3", "space_group": "P-4m2", "property": "Bader charges", "method": {"name": "r²SCAN, with Bader's analysis of the density", "program": "our DFT code", "known_error": "In our tests on over 100 crystals, our DFT code's and VASP's mean charges of an element differed by 0.01 e in the median, and by about 0.3 e at most, in perchlorates, where our DFT code's match a calculation with all the electrons."}, "notes": ["Sites are numbered by element in the order of the structure's list, and are given only where an element's atoms differ by 0.05 e or more.", "A Bader charge is not an oxidation state: in a salt it's usually smaller, and in an alloy it also counts how the atoms share the space.", "Our own script averages the atoms' charges, and gives any maximum of the density on a bond between two like atoms of a non-metal or metalloid to those atoms.", "Electrons between the atoms, as in an electride, count as an atom's unless the density has a maximum there.", "The values leave out spin–orbit coupling."], "caution": "The crystal's structure or ground state is in some doubt; see the notes after the results.", "structure": {"cell": {"a": 4.611, "c": 10.637}, "sites": [["Sr", "2g", 0, 0.5, 0.2451], ["Rh", "1a", 0, 0, 0], ["Rh", "1b", 0.5, 0.5, 0], ["Rh", "2g", 0, 0.5, 0.6306], ["Bi", "1c", 0.5, 0.5, 0.5], ["Sb", "1d", 0, 0, 0.5], ["Sb", "2g", 0, 0.5, 0.8755]], "relaxed_in": "r²SCAN", "starting_structure": "a calculated one from the Alexandria database"}, "values": {"mean_charges_e": {"Sr": 1.42, "Rh": -0.75, "Bi": 0.16, "Sb": 0.0}, "charges_of_unlike_sites_e": {"Rh1": -0.63, "Rh2": -0.63, "Rh3": -0.88}, "mean_basin_volumes_Å3": {"Sr": 18.9, "Rh": 22.5, "Bi": 24.6, "Sb": 24.6}}, "ground_state": {"method": "r²SCAN", "program": "our DFT code", "energy_above_hull_meV_per_atom": 28, "magnetic_order": "antiferromagnetic", "kind_of_order_is_decided_in_this_method": false}, "notes_on_the_results": {"notes": ["The remaining notes are on the crystal's structure and ground state.", "The magnetic order is undecided, since the lowest states are too close to rank with confidence. DFT often gives a metal weak moments that the real one lacks, so this one's may not be real.", "The ground state leaves out spin–orbit coupling, which is strong on Rh, and can change or remove the moments, and with them the order and any gap."]}, "run_times": {"this_property": ["Our DFT code, r²SCAN single point with Bader charges (20 atoms, 256 k-points, spin-polarised): 88 s on 16 vCPUs (AMD EPYC)."]}}